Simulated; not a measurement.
{"formula": "Sr3Cu2O5", "space_group": "Immm", "property": "surface energy and band edges", "of": {"face": "(1 1 0)", "termination": "half a plane of O, with Sr3Cu2O3 at 1.30 Å beneath it as cut"}, "method": {"name": "r²SCAN on a slab", "program": "dft", "known_error": "Magnets with a gap are untested, and on ten faces of other crystals ionisation energies were on average 0.8 eV too low in r²SCAN and 0.4 eV off in HSE06, and up to 1.7 and 1.1 too low."}, "notes": ["Those differ slightly, which adds to the error of any difference between the runs, and can by itself fail a check.", "The slab was started in the crystal's magnetic order, and no other was tried at the face.", "The band edges are the crystal's own, and leave out the face's states in the gap.", "The moments are sizes, for each element's outermost atoms, however deep those lie. Each is within a sphere whose radius is about 0.4 of its atom's shortest bond, so a change in that bond at the face changes the value by that alone.", "The cut leaves half of one plane on each side, and a face that ends in a whole plane can have very different values.", "The cut breaks 18.7 Sr–O (2.54 to 2.62 Å) and 3.7 Cu–O (1.96 Å) bonds per nm², for the two new faces together.", "The slab's atoms weren't shaken in DFT, so any distortion that orders the orbitals at the face may have been missed. In our tests with a U on six faces whose ions have a choice of orbitals, shaking lowered two surface energies, by 12 and 23%.", "The slab is bare and stoichiometric. A learned potential (PET-OMat) chose its cut and starting positions, from which r²SCAN relaxed it, with its middle held. A reconstruction may have been missed.", "The remaining notes are on the crystal's structure and ground state.", "r²SCAN can choose the wrong magnetic order, or give one to a crystal that really has none."], "caution": "The crystal's structure or ground state is in some doubt; see the notes after the results.", "values": {"surface_energy_J_per_m2": 0.99, "ionisation_energy_eV": 4.5, "electron_affinity_eV": 3.56, "gap_at_face_eV": 0.41, "filled_surface_states_above_valence_top_eV": 0.34, "empty_surface_states_below_conduction_bottom_eV": 0.19, "tensile_surface_stress_averaged_over_directions_N_per_m": 0.6, "outer_atoms_move_out_from_slab_middle_A": {"O": -0.34}, "moment_within_spheres_of_topmost_atoms_μB": {"Cu": 0.38}, "their_moment_within_spheres_in_the_crystal_μB": {"Cu": 0.47}}, "structure": {"cell": {"a": 3.483, "b": 3.917, "c": 20.451}, "sites": [["Sr", "2a", 0, 0, 0], ["Sr", "4i", 0, 0, 0.186], ["Cu", "4i", 0, 0, 0.4043], ["O", "2c", 0.5, 0.5, 0], ["O", "4i", 0, 0, 0.3091], ["O", "4j", 0.5, 0, 0.0954]], "relaxed_in": "r²SCAN", "starting_structure": "a calculated one, made by putting other elements into a structure from the Materials Project or the Crystallography Open Database and relaxing it with the learned potential PET-OMat", "slab": {"atoms": 120, "thickness_A": 15.6, "surface_cell": {"a": 10.48, "b": 10.56, "gamma": 104.4}}}, "ground_state": {"method": "r²SCAN", "program": "dft", "energy_above_hull_meV_per_atom": 3, "magnetic_order": "antiferromagnetic"}, "notes_on_the_results": {"notes": ["A calculation of the band edges in HSE06 failed.", "Another cut of this face gives 1.05 J/m², as the mean of its two sides.", "The remaining notes are on the crystal's structure and ground state.", "Without a U, the gap in r²SCAN of a compound with moments on an open d shell can be several times too narrow."]}, "run_times": {"this_property": ["The learned potential PET-OMat, first guess at the structure, which DFT may not use (20 atoms): 10 s on 4 vCPUs (AMD EPYC).", "The learned potential PET-OMat, screening and relaxations of candidate slabs, 4 runs: from 53 s (at most 96 atoms, 1 face) to 4.4 min (at most 200 atoms, 4 faces) on 16 vCPUs, summing to 9.1 min.", "r²SCAN relaxation in a fixed cell, 10 runs (spin-polarised, cell with vacuum): from 32 s (40 atoms, 25 k-points, 3 steps) to 6.6 min (80 atoms, 15 k-points, 6 steps) on 16 vCPUs (AMD EPYC), summing to 34 min.", "r²SCAN single point, 20 runs (spin-polarised): from 12 s (20 atoms, 126 k-points) to 5.1 min (80 atoms, 18 k-points, cell with vacuum) on 16 vCPUs, summing to 38 min.", "r²SCAN single point with band energies, 6 runs (spin-polarised): from 16 s (20 atoms, 72 k-points, bands at 1 k-point) to 7.8 min (80 atoms, 18 k-points, bands at 22 k-points, cell with vacuum) on 16 vCPUs, summing to 28 min.", "r²SCAN single point with band energies (20 atoms, 36 k-points, bands at 1 k-point, spin-polarised): 15 s on 4 vCPUs (AMD EPYC).", "HSE06 single point with band energies (20 atoms, 36 k-points, bands at 4 k-points, spin-polarised): 66 s on 16 vCPUs (AMD EPYC).", "HSE06 single point, 2 runs (40 atoms, spin-polarised, cell with vacuum): 55 min (8 k-points) and 68 min (16 k-points) on 16 vCPUs (AMD EPYC).", "HSE06 single point, 2 runs (60 atoms, 8 k-points, spin-polarised, cell with vacuum): 86 to 89 min each on 32 vCPUs (AMD EPYC).", "r²SCAN single point, 2 runs (spin-polarised, cell with vacuum): 3.6 min (60 atoms, 8 k-points) and 23 min (80 atoms, 18 k-points) on 16 vCPUs (AMD EPYC).", "HSE06 single point, unfinished (80 atoms, 4 k-points, spin-polarised, cell with vacuum): 5.0 h on 32 vCPUs (AMD EPYC).", "Together these used 322 vCPU-hours.", "These runs were for 5 cuts of its faces together."]}}